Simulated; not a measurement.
{"property": "core-level binding energies and their shifts (XPS)", "surface": "amorphous SiO₂ with 4.1 OH per nm²", "species": "What this step leaves on the surface.", "step": "First ligand exchange, on amorphous SiO₂ with 4.1 OH per nm²: SiMe₂(NMe₂)₂ binds at O–H and loses NMe₂ as HNMe₂", "equation": "O–H* + SiMe₂(NMe₂)₂ → O–SiMe₂(NMe₂)* + HNMe₂", "notation": "A star marks what is bound to the surface. Me is methyl and NMe₂ is dimethylamido.", "molecules": ["SiMe₂(NMe₂)₂, bis(dimethylamino)dimethylsilane", "HNMe₂, dimethylamine"], "structure_from": "r²SCAN+rVV10 in our DFT code relaxed it, after a search with a learned potential. In that functional the step's energy is -1.47 eV, where a negative one is downhill. That doesn't show that the step occurs, and the product may have lower forms.", "series": ["Core levels after a step on several surfaces: SiMe₂(NMe₂)₂ binds at X–H and loses NMe₂ as HNMe₂, changing the surface", "Core levels after a step on amorphous SiO₂ with 4.1 OH per nm²: SiMe₂L₂ binds at O–H and loses L as HL, changing the ligand L", "Core levels after a step on amorphous SiO₂ with 4.1 OH per nm²: a precursor of Si binds at O–H and loses NMe₂ as HNMe₂, changing the rest of the precursor", "Core levels after a step on amorphous SiO₂ with 4.1 OH per nm²: SiMe₂(NMe₂)₂ binds at O–H and loses L as HL, changing which ligand L reacts", "Core levels after a step on amorphous SiO₂ with 4.1 OH per nm²: SiMe₂(NMe₂)₂ loses one NMe₂ after another, the first as it arrives from the gas, changing the number of ligands already lost"], "slab": "The slab was cut from a glass that the learned potential PET-MAD-S 1.6 quenched from the melt, and that r²SCAN+rVV10 relaxed to zero stress. Its lower part is held, and the cut bonds there are capped with H or OH. That potential chose which silanols to condense, and annealed the top, and r²SCAN+rVV10 then chose among several forms. Here its cell has 60 O, 30 Si, 23 H, 4 C and N in all, on 1.45 nm², which makes 0.69 of the added species per nm². This is one patch of 1.5 nm² of one glass, whose sites differ from each other and from other patches'. It has strained small rings, and hollows about 5 Å deep. The clean face is metastable, as a rearranged form of a slab of 101 atoms lies about 1.6 eV lower in r²SCAN+rVV10.", "definition": "A binding energy is the energy that takes one electron out of that atom's core shell, with the other electrons relaxed and the nuclei held, as in the main line of an X-ray photoelectron spectrum (XPS). It counts from the clean face's vacuum level, with the substrate's own lines held where they are on the clean face, as spectra are aligned in practice. A measured spectrum counts from the sample's Fermi level, and so lies several eV lower, so it's the distances between the lines here, the substrate's included, that compare with one. A shift is this line less the other, so that a positive one is a higher binding energy. Its initial-state part is the change in the depth of the shell's Kohn–Sham level without a hole, and its final-state part is the rest, which is negative where the hole is better screened. Satellites, multiplets and vibrations are left out.", "method": "Plane-wave PAW DFT in VASP 6.6.1, in r²SCAN, HSE06 and PBEsol, all on that one structure, with a cutoff of 450 eV, real-space projectors, Gaussian smearing of 0.05 eV, the Γ point, and the Coulomb kernel cut off across the vacuum. The PAW files are O, Si_GW, H, C and N_GW. Each energy is the difference of two self-consistent total energies, with and without the hole (ΔSCF). The hole is spherical and has no spin, and the rest of the core is frozen. The runs have no spin. The electron leaves the slab. Our own classical correction turns the thin slab, with a hole in every cell, into a thick solid with one hole. It treats the hole as a charge in a layered dielectric (after Komsa and Pasquarello, Phys. Rev. Lett. 110, 095505, 2013), whose permittivity is the slab's own answer to a field in r²SCAN. With a hole the bands' fillings are held, with few or no empty bands, so VASP's warnings of too few bands and of their order are expected. The energy is minimised until a step gains under 3 meV, or for at most 16 steps (twice, if those still gain over 30), in PBEsol from the ground state's orbitals, and then in each other functional from the last one's. That aims at the state which grows out of the ground state, though where the hole pulls an empty level down, electrons can drift into it. Charges are Bader's, from critic2, and count the hole's own. They're only a rough guide to a shift, since a hole makes its atom's basin swell, and the border between two atoms of one element moves easily. So a species' gain of Bader electrons overstates what the hole draws from the slab, most of all where its atom is bonded to the surface. A bond here is a distance within about 0.4 Å of the sum of two covalent radii. For H that is 0.3 Å, so a line's fragment may be named without an H that bridges to the surface.", "scale": "The calculation gives only differences, so each functional is made to match one measured line of each element, which no shift depends on: Si 2p3/2 at 107.1 eV in SiH4 gas (our estimate from the 107.3 eV that Ozaki et al., 2016 give for Si 2p, which we take for the doublet's centre); N 1s at 405.52 eV in NH3 gas (as given by Jana and Herbert, 2023); C 1s at 290.84 eV in CH4 gas (as given by Wang and Chong, 2025); O 1s at 539.9 eV in H2O gas (as given by Ozaki et al., 2016).", "known_errors": "Our lab check was on OH, water and small molecules on oxides, half of them on TiO₂. r²SCAN missed 14 measured shifts between two lines of one element in one sample by 0.30 eV on average, or 11% of their mean size (HSE06 by 0.31 eV and PBEsol by 0.29 eV), and by 1.1 at most, and had the right sign in 14 of the 14 of 0.2 eV or more. It missed 4 distances between lines of unlike elements by 0.34 eV on average, or 0.16% (HSE06 by 0.26 eV and PBEsol by 0.53 eV), and by 0.5 at most. That met our own marks. It had no case like this one, with such a species on this sort of substrate, so these values' errors may be larger. On the molecules by which we chose the PAW files, r²SCAN's shifts differed on average from those of all-electron PySCF, whose whole core relaxes, by 0.18 eV for Si (7%; 6 molecules; 0.11 eV in the final-state part alone), 0.04 eV for N (1%; 8 molecules; 0.02 eV in the final-state part alone), 0.05 eV for C (1%; 10 molecules; 0.03 eV in the final-state part alone) and 0.03 eV for O (2%; 8 molecules; 0.05 eV in the final-state part alone). In tests on a few insulators and semiconductors, a line moved by 0.03 eV on average and 0.16 at most with the holes twice as far apart, at the same coverage (21 holes, in PBEsol); by 0.03 eV on average and 0.10 at most with a thicker slab (9 holes, in PBEsol); by 0.01 eV on average and 0.08 at most with a finer k-mesh (15 holes, in PBEsol); by 0.03 eV on average and 0.13 at most with a cutoff of 600 eV and exact projectors (9 holes, in r²SCAN). Between our thin slabs of one compound, the distance of the substrate's own lines from each other varies by up to about 0.4 eV (0.7 in SrTiO₃). No shift of a surface species from a free molecule was checked against measurements, and such a one also has the error of the face's vacuum level. The lines are for this coverage, and include the field of the species in the other cells. In three PBEsol tests outside metals, a quarter of the coverage moved a line by 0.14 to 0.37 eV, or 14 to 27% of the species' change to the vacuum level. A line also depends on its structure: bonds 0.02 Å shorter moved one molecule's Hf 4f by 0.22 eV.", "doubts_on_the_structure": ["Each line's atom is described by its bonds in the structure that was used."], "substrate": {"about": "Its own lines are of a hole on one atom near the clean slab's middle, which is only 5 Å under its outermost atoms, moved by their initial-state shifts to the mean of that element's atoms there.", "binding_energy_eV": {"Si 2p3/2": {"r²SCAN": 108.86, "HSE06": 108.91, "PBEsol": 108.59}, "O 1s": {"r²SCAN": 538.2, "HSE06": 538.17, "PBEsol": 538.16}}, "standard_deviation_of_those_atoms'_levels_in_r²SCAN_eV": {"Si": 0.18, "O": 0.16}, "electronic_permittivity_in_the_slab's_middle_in_r²SCAN": 2.3, "change_of_the_vacuum_level_from_the_clean_face's_in_r²SCAN_eV": -0.4}, "lines": [{"line": "Si 2p3/2", "atom": "Si1", "which_is": "Si in C4H12NSi, bonded to N and 2 C, and to O of the surface", "atoms_like_it_with_itself": 1, "bond_lengths_ang": {"N": [1.77], "C": [1.85, 1.85], "surface O": [1.64]}, "height_over_the_clean_face's_outermost_heavy_atom_ang": 0.9, "binding_energy_eV": {"r²SCAN": 107.15, "HSE06": 107.18, "PBEsol": 107.06}, "shifts": [{"from": "the substrate's own line", "eV": {"r²SCAN": -1.71, "HSE06": -1.73, "PBEsol": -1.53}, "initial-state_part_in_r²SCAN_eV": -1.53, "final-state_part_in_r²SCAN_eV": -0.18}, {"from": "free SiMe2(NMe2)2's Si bonded to 2 N and 2 C", "eV": {"r²SCAN": 1.21, "HSE06": 1.21, "PBEsol": 1.15}, "initial-state_part_in_r²SCAN_eV": 1.62, "final-state_part_in_r²SCAN_eV": -0.41}], "in_r²SCAN": {"bader_charge_without_and_with_the_hole_e": [2.96, 2.44], "species'_gain_of_bader_electrons_with_the_hole": 0.21, "correction_for_the_hole's_images_already_included_eV": 2.46}}, {"line": "N 1s", "atom": "N2", "which_is": "N in C4H12NSi, bonded to 2 C and Si", "atoms_like_it_with_itself": 1, "bond_lengths_ang": {"C": [1.47, 1.47], "Si": [1.77]}, "hydrogen_bonds": ["accepted from O, 1.61 Å from the H"], "height_over_the_clean_face's_outermost_heavy_atom_ang": 0.4, "binding_energy_eV": {"r²SCAN": 404.63, "HSE06": 404.66, "PBEsol": 404.75}, "shifts": [{"from": "free SiMe2(NMe2)2's N bonded to 2 C and Si", "eV": {"r²SCAN": 0.97, "HSE06": 0.98, "PBEsol": 0.94}, "initial-state_part_in_r²SCAN_eV": 1.66, "final-state_part_in_r²SCAN_eV": -0.69}], "in_r²SCAN": {"bader_charge_without_and_with_the_hole_e": [-1.49, -1.32], "species'_gain_of_bader_electrons_with_the_hole": 0.13, "correction_for_the_hole's_images_already_included_eV": 2.42}}, {"line": "C 1s", "atom": "C3", "which_is": "C in C4H12NSi, bonded to 3 H and N", "atoms_like_it_with_itself": 2, "bond_lengths_ang": {"H": [1.09, 1.09, 1.1], "N": [1.47]}, "height_over_the_clean_face's_outermost_heavy_atom_ang": -0.7, "binding_energy_eV": {"r²SCAN": 291.25, "HSE06": 291.27, "PBEsol": 291.17}, "shifts": [{"from": "free SiMe2(NMe2)2's C bonded to 3 H and N", "eV": {"r²SCAN": 0.21, "HSE06": 0.22, "PBEsol": 0.16}, "initial-state_part_in_r²SCAN_eV": 0.95, "final-state_part_in_r²SCAN_eV": -0.74}], "in_r²SCAN": {"bader_charge_without_and_with_the_hole_e": [0.34, -0.8], "species'_gain_of_bader_electrons_with_the_hole": 0.07, "range_of_the_like_atoms'_initial-state_shifts_from_this_one_eV": [0.0, 0.17], "correction_for_the_hole's_images_already_included_eV": 2.35}}, {"line": "C 1s", "atom": "C4", "which_is": "C in C4H12NSi, bonded to 3 H and Si", "atoms_like_it_with_itself": 2, "bond_lengths_ang": {"H": [1.09, 1.09, 1.09], "Si": [1.85]}, "height_over_the_clean_face's_outermost_heavy_atom_ang": 1.9, "binding_energy_eV": {"r²SCAN": 289.98, "HSE06": 290.01, "PBEsol": 290.0}, "shifts": [{"from": "free SiMe2(NMe2)2's C bonded to 3 H and Si", "eV": {"r²SCAN": 0.41, "HSE06": 0.41, "PBEsol": 0.36}, "initial-state_part_in_r²SCAN_eV": 0.89, "final-state_part_in_r²SCAN_eV": -0.48}], "in_r²SCAN": {"bader_charge_without_and_with_the_hole_e": [-0.74, -1.4], "species'_gain_of_bader_electrons_with_the_hole": 0.08, "correction_for_the_hole's_images_already_included_eV": 2.54}}, {"line": "O 1s", "atom": "O5", "which_is": "surface O bonded to Si, and to Si of the species", "atoms_like_it_with_itself": 1, "bond_lengths_ang": {"Si": [1.6], "species Si": [1.64]}, "height_over_the_clean_face's_outermost_heavy_atom_ang": -0.4, "binding_energy_eV": {"r²SCAN": 537.92, "HSE06": 537.87, "PBEsol": 537.91}, "shifts": [{"from": "the substrate's own line", "eV": {"r²SCAN": -0.29, "HSE06": -0.3, "PBEsol": -0.25}, "initial-state_part_in_r²SCAN_eV": -0.29, "final-state_part_in_r²SCAN_eV": 0.0}], "in_r²SCAN": {"bader_charge_without_and_with_the_hole_e": [-1.63, -0.9], "correction_for_the_hole's_images_already_included_eV": 2.35}}], "agreement_of_the_functionals": {"shifts_whose_sign_they_agree_on": 6, "shifts_whose_sign_they_disagree_on": 0, "their_mean_span": "0.08 eV, or 10% of the shifts' mean size"}, "clean_face's_top_atoms'_binding_energies_in_r²SCAN_eV": ["O bonded to H and Si, 0.0 Å deep: 537.80", "O bonded to H and Si, 0.4 Å deep: 538.92", "Si bonded to 4 O, 1.7 Å deep: 108.88", "O bonded to 2 Si, 2.8 Å deep: 538.15"], "structure": {"about": "In Å, with z along the outward normal. The atoms with lines are numbered, and the rest of the species and the slab's nearest atoms follow.", "cell_ang": [[12.048, 0.0, 0.0], [-0.184, 12.041, 0.0], [0.0, 0.0, 24.0]], "atoms": ["Si1 0.00 0.00 0.00", "N2 0.90 1.42 -0.57", "C3 1.90 1.13 -1.61", "C4 -1.48 0.58 0.95", "O5 -0.46 -0.84 -1.33", "H -2.12 -0.27 1.18", "H -1.20 1.04 1.90", "H -2.08 1.29 0.39", "C 1.10 -1.12 0.98", "H 1.47 -0.64 1.89", "H 1.96 -1.46 0.40", "H 0.55 -2.01 1.29", "C 1.54 2.17 0.53", "H 1.91 3.13 0.16", "H 0.81 2.38 1.32", "H 2.38 1.63 0.97", "H 2.33 2.07 -1.97", "H 1.41 0.63 -2.45", "H 2.72 0.50 -1.25", "Si -1.40 -1.05 -2.61", "H -0.02 2.62 -1.11", "H -2.40 3.16 -1.22", "O -0.98 0.07 -3.71", "O -1.15 -2.57 -3.19", "O -0.63 3.43 -1.29", "H -4.17 1.95 -1.05", "O 2.28 0.12 -4.89", "O 2.07 2.78 -4.50", "O -2.95 -0.78 -2.25", "O -4.45 1.02 -0.93", "O -3.33 3.32 -1.47", "Si 1.65 1.51 -5.46", "Si 1.52 4.32 -4.38", "Si 2.35 -1.52 -4.96", "O 0.03 1.50 -5.57", "O 0.86 -2.06 -4.71", "O 0.53 5.87 -1.66"]}, "run_times": ["the ground state of a slab in VASP, in PBEsol and then r²SCAN and then HSE06, with its answer to a field (118 atoms): 1,099 s on 16 vCPUs (AMD EPYC).", "a core hole of a slab in VASP, in PBEsol and then r²SCAN and then HSE06, 5 runs (118 atoms): 470 to 891 s each on 16 vCPUs (AMD EPYC, Intel Xeon)."]}